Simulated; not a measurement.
{"formula": "AlTi2V2N3", "space_group": "P6_3/mmc", "property": "relaxed structure and formation energy", "method": {"name": "r²SCAN", "program": "dft", "known_error": "On magnetic metals in our tests, it missed measured formation enthalpies by 0.08 eV per atom and volumes by 2% on average. Its competing phases and elements may have used any of our builds. Put on one zero, their energies agreed within 0.13 meV per atom in nine of ten, but about one magnetic run in fifty ended in another state."}, "notes": ["A learned potential took the relaxation's first steps, and DFT finished it. No distortion of lower symmetry was looked for, except any that an order of spins or orbitals brings, so the crystal may be unstable against one.", "The hull is built from a list of measured and predicted phases of these elements, in the same method. Most of those were relaxed by a learned potential and then loosely by DFT, which in a few left the potential's cell as it was.", "In our tests the cohesive energies of 22 transition metals missed by 0.4 eV per atom on average, and a compound carries its elements' errors in proportion.", "The states at the Fermi level are averaged over about 0.1 eV.", "A label such as N1 counts that element's sites, in the structure's order.", "The formation energy is relative to fcc Al, ω-Ti (lower in r²SCAN than its usual form), bcc V and N₂ molecules.", "Our list of phases has no other structure of this formula, so none was compared.", "r²SCAN can give a metal moments that are too large, or that the real one lacks, and can choose the wrong order."], "caution": "Some of these results are doubtful; see the notes after them.", "values": {"formation_energy_eV_per_atom": -1.425, "energy_above_hull_meV_per_atom": 11, "cohesive_energy_eV_per_atom": 6.01, "band_gap_eV": 0.0, "states_at_fermi_level_per_eV_per_atom": 0.25, "unenhanced_sommerfeld_coefficient_mJ_per_K2_per_mol_of_atoms": 0.6, "density_g_per_cm3": 5.14, "volume_Å3_per_atom": 10.76, "magnetic_order": "antiferromagnetic", "kind_of_order_is_decided_in_this_method": true, "net_moment_μB_per_formula_unit": 0.0, "dimensions_of_bonding": 3, "is_polar": false, "nearest_neighbours_Å": {"V–N": 2.01, "Ti–N": 2.08, "Al–V": 2.77}, "neighbours": {"Al": "6 V at 2.77 Å and 6 Al at 2.95 Å [anticuboctahedron]", "Ti": "6 N (3 at 2.08 and 3 at 2.13 Å), 3 V at 2.84 Å and 9 Ti (6 at 2.95 and 3 at 3.06 Å) [TiN₆ octahedron]", "V": "3 N at 2.01 Å, 3 Al at 2.77 Å, 3 Ti at 2.84 Å and 6 V at 2.95 Å", "N1": "6 Ti at 2.13 Å", "N2": "3 V at 2.01 Å and 3 Ti at 2.08 Å"}, "lowest_mixture_of_other_formulas": [{"formula": "TiN", "space_group": "Fm-3m", "share_of_atoms": 0.5, "formation_energy_eV_per_atom": -1.943, "structure_is_from": "the Materials Project"}, {"formula": "V3Al", "space_group": "Fm-3m", "share_of_atoms": 0.2, "formation_energy_eV_per_atom": -0.278, "structure_is_from": "our own calculations"}, {"formula": "AlN", "space_group": "P6_3mc", "share_of_atoms": 0.15, "formation_energy_eV_per_atom": -1.631, "structure_is_from": "the Materials Project"}, {"formula": "V2N", "space_group": "P-31m", "share_of_atoms": 0.15, "formation_energy_eV_per_atom": -1.094, "structure_is_from": "the Materials Project"}], "energy_above_that_mixture_meV_per_atom": 11}, "structure": {"cell": {"a": 2.946, "c": 22.895}, "sites": [["Al", "2c", "1/3", "2/3", 0.25], ["Ti", "4f", "1/3", "2/3", 0.0557], ["V", "4e", 0, 0, 0.1548], ["N", "2a", 0, 0, 0], ["N", "4f", "1/3", "2/3", 0.6078]], "relaxed_in": "r²SCAN", "before_relaxation": {"source": "a calculated one, made by putting other elements into a structure from the Materials Project or the Crystallography Open Database and relaxing it with the learned potential PET-OMat", "space_group": "P6_3/mmc", "cell": {"a": 2.951, "c": 22.795}, "sites": [["Al", "2c", "1/3", "2/3", 0.25], ["Ti", "4f", "1/3", "2/3", 0.0562], ["V", "4e", 0, 0, 0.1563], ["N", "2a", 0, 0, 0], ["N", "4f", "1/3", "2/3", 0.6096]]}}, "notes_on_the_results": {"notes": ["Through its 6 N, Ti shares edges with 9 Ti and 3 V, and corners with 3 Ti (Ti–N–Ti 180°) and 3 V. Through its 3 N, V shares edges with 3 Ti, and corners with 3 Ti and 6 V (V–N–V 94°). That count leaves out Al.", "In its magnetic order, a distortion shifts atoms by up to 0.02 Å, which is averaged out in the structure that is given.", "Its electrons could fill whole bands, but these overlap the next by at least 0.76 eV."]}, "run_times": {"relaxation_and_ground_state": ["The learned potential PET-OMat, first guess at the structure, which DFT may not use (16 atoms): 8 s on 4 vCPUs (AMD EPYC).", "r²SCAN single point, 6 runs: from 6 s (16 atoms, 64 k-points, spin-polarised) to 63 s (32 atoms, 144 k-points, spin-polarised, light settings) on 4 vCPUs, summing to 3.2 min.", "r²SCAN single point, 3 runs (spin-polarised): from 10 s (16 atoms, 867 k-points) to 28 s (32 atoms, 144 k-points, light settings) on 16 vCPUs (AMD EPYC), summing to 60 s.", "r²SCAN single point (32 atoms, 280 k-points, spin-polarised): 4 s on one H100 GPU.", "r²SCAN relaxation, 3 runs (spin-polarised): from 13 s (16 atoms, 338 k-points, 6 steps) to 39 s (32 atoms, 120 k-points, 6 steps) on 16 vCPUs (AMD EPYC), summing to 79 s.", "r²SCAN single point, 3 runs (spin-polarised, light settings): from 71 s (32 atoms, 144 k-points) to 4.5 min (16 atoms, 288 k-points) on 4 vCPUs (AMD EPYC), summing to 9.1 min.", "r²SCAN single point, 2 runs (spin-polarised, light settings): 27 s (32 atoms, 144 k-points) and 28 s (16 atoms, 288 k-points) on 16 vCPUs (AMD EPYC).", "r²SCAN single point with band energies (32 atoms, 280 k-points, bands at 144 k-points, spin-polarised): 5 s on one H100 GPU.", "Together these used 1.7 vCPU-hours and 9 s of an H100."]}}